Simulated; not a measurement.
{"material": "amorphous SiO₂/largely crystalline HfO₂ with an oxide layer of 50% Pa and 50% Ta, at 3.6×10¹⁴ cations/cm²", "family": "thinner and thicker dipole layers between amorphous silica and largely crystalline hafnia", "design": {"dopant": "Ta", "codopant": "Pa", "share": 50, "cations": 4}, "added_cations_1e14_per_cm2": {"Pa": 1.81, "Ta": 1.81}, "method": "Learned potentials made this structure. NEP89 quenched the two films, and PET-MAD relaxed them, and then, with every mass set to 25 u, melted the middle of the stack at 5000 K, held it at 3200 K for 4.5 ps, cooled it to 1400 K in 9 ps and then to 100 K, and relaxed it. r²SCAN at 500 eV (PAW, Γ point, dipole correction) then relaxed it for up to 12 steps, towards 0.12 eV/Å. Atoms tagged 0 stayed where the potentials put them, and those tagged 2 moved as one body. The undoped stacks' and crystalline oxides' values were calculated beforehand in the DFT code, with the same PAW files. A threshold shift is the vacuum step of a blank, which is the same stack with a layer of HfO₂, less this stack's. The blank's layer has as many cations as this one. What HSE06 adds to the blank is taken from a blank with eight. No cell was tested for whether bonds still join the silica to the hafnia.", "check_against_measurements": "At this dose the method failed its check. With La, Al and Y, mean shifts from the blank were 0.165 V off, where predicting no shift gives 0.166, though the three came out in the measured order. From the stack with no layer, which wasn't the check's zero, they were 0.05 V off. The measured values were interpolated or scaled from other doses, and the other elements and quantities are unchecked at this one. No measured shift was compared for Pa. Measured with Ta alone, in other stacks: about +0.1 V from a cap of unknown dose (Sato et al., VLSI Symposium 2008).", "limits": "There is no silicon channel, gate metal or fixed charge, and the layer was put at the interface by hand. The potentials have no explicit long-range electrostatics. PET-MAD's energies favour large dipoles more than r²SCAN's do, so it probably exaggerates differences between layers. The slab's free faces can set its gap. The melt's height is fixed by an assumed volume for each oxide, which the added thickness mostly repeats.", "note": "This is one small glass. Its step scatters from glass to glass by 0.6 to 1.2 V, depending on the layer, so only the mean of many is a prediction. A state's shares are as the DFT code divides it among the atoms, and another division would give other shares.", "zero_of_the_shifts": "The blank only adds HfO₂ to HfO₂, which should shift nothing, yet its vacuum step lies 0.21 ± 0.05 V from that of the stack with no layer, for an unknown cause. So the zero of these shifts is unsure by about that much, and those from the blank were mostly more negative than the measured ones.", "threshold_shift_of_all_cells_V": {"mean": -0.216, "standard_error": 0.064, "cells": 125, "mean_from_the_stack_with_no_layer": -0.003}, "r2SCAN": {"vacuum_step_hafnia_less_silica_eV": -1.028, "slab_gap_eV": 2.9, "highest_filled_state_shares": {"O": 0.95, "Si": 0.0, "Hf": 0.05, "Pa": 0.0, "Ta": 0.0}, "lowest_empty_state_shares": {"O": 0.1, "Si": 0.0, "Hf": 0.01, "Pa": 0.89, "Ta": 0.0}, "threshold_shift_V": -0.22, "largest_force_left_eV_per_angstrom": 0.06, "dopants": {"Pa": {"effective_coordination_number": 5.3, "oxygen_bond_angstrom": 2.173, "share_of_its_oxygens_on_Si": 0.33, "share_of_its_oxygens_on_Hf": 0.75}, "Ta": {"effective_coordination_number": 4.52, "oxygen_bond_angstrom": 1.908, "share_of_its_oxygens_on_Si": 0.44, "share_of_its_oxygens_on_Hf": 0.67}}, "Si_O_Si_bridges": 41, "oxygens_on_one_Si": 14, "O_O_bonds": 0}, "structure_from_the_learned_potentials": {"cell_angstrom": [10.5, 10.5, 28.0], "elements": "O O O O O O O O O O Si O O Si O Si O Si Si Si O O Si O Si Si O O O O O O O O O Si Si Si Si O O O O Si Si Si Si O O O O O O Si O Si Si Si O Si Si O O O Si O O O O O O O Hf O O Hf O O O Hf Hf O Hf O Hf Hf Hf Hf O Hf O O Hf O O O Hf Hf Hf O O O O O O O O O O O O Hf Hf O Hf Hf O O O Hf O O Hf O O O O O Hf O O O O O O Hf O O Hf O O O O Hf O O O O O O O Pa Pa O O Ta Ta O", "tags": "00000010100110011001011100111000000101111111001101010010101110101011111111121122221111221121212211222221111222121122121111112121212212212211222211111111111111", "positions_angstrom": [[5.554, 1.892, 6.192], [6.562, 4.452, 5.684], [10.26, 9.547, 7.63], [0.335, 1.472, 8.748], [4.855, 10.169, 7.557], [3.696, 0.195, 5.216], [0.198, 4.302, 10.012], [0.95, 10.071, 5.303], [1.128, 8.286, 12.26], [6.982, 8.707, 7.658], [5.445, 3.518, 6.486], [3.361, 2.422, 17.133], [4.719, 0.68, 11.246], [2.313, 3.588, 6.12], [0.058, 5.784, 7.895], [3.588, 7.197, 9.722], [0.295, 5.795, 13.019], [0.138, 5.9, 6.281], [1.889, 1.726, 8.352], [8.415, 0.235, 15.062], [4.656, 7.613, 8.462], [2.336, 6.195, 9.277], [9.822, 9.65, 17.632], [8.123, 3.745, 9.361], [2.177, 0.62, 5.676], [10.296, 10.442, 8.958], [5.06, 4.302, 12.156], [2.151, 0.196, 11.904], [9.296, 2.218, 11.076], [8.821, 9.131, 5.599], [3.919, 3.954, 6.029], [5.776, 3.847, 8.076], [0.394, 7.495, 5.931], [2.238, 0.575, 7.285], [6.264, 9.827, 5.416], [5.913, 10.101, 11.36], [7.304, 8.705, 6.044], [3.254, 1.267, 11.198], [0.715, 5.747, 9.391], [9.014, 7.406, 12.548], [8.882, 0.015, 9.718], [6.403, 5.506, 10.165], [3.022, 8.607, 10.35], [3.943, 3.602, 13.093], [7.601, 5.665, 6.126], [6.919, 4.729, 8.88], [8.787, 0.693, 11.198], [5.594, 9.04, 12.521], [7.612, 5.646, 7.749], [4.327, 6.554, 11.013], [9.173, 5.46, 5.68], [9.892, 0.103, 12.261], [2.057, 3.175, 7.668], [10.387, 9.056, 6.087], [0.794, 9.671, 9.942], [5.102, 0.3, 6.072], [5.605, 5.709, 11.556], [5.566, 8.991, 8.422], [3.193, 2.509, 12.184], [1.753, 9.24, 11.126], [9.223, 3.749, 10.557], [7.103, 7.134, 5.589], [6.52, 6.346, 12.748], [1.957, 2.213, 5.254], [0.006, 7.094, 12.063], [1.336, 4.87, 5.77], [5.961, 9.383, 9.92], [8.02, 6.918, 15.155], [4.652, 2.981, 14.443], [0.095, 6.814, 10.445], [2.798, 1.597, 9.69], [7.264, 0.458, 11.663], [5.455, 4.456, 15.601], [9.966, 8.03, 17.314], [8.264, 3.401, 19.229], [1.303, 7.274, 21.252], [9.652, 5.432, 17.605], [6.374, 3.142, 16.935], [8.302, 5.909, 22.727], [10.053, 4.609, 22.356], [4.805, 2.025, 21.255], [4.805, 5.906, 22.724], [10.182, 3.773, 18.718], [5.172, 6.541, 15.355], [8.396, 3.014, 15.738], [8.204, 6.831, 17.218], [6.551, 9.858, 22.354], [6.556, 4.613, 22.354], [6.657, 5.513, 17.377], [6.772, 9.174, 18.914], [6.551, 8.386, 20.962], [4.74, 8.223, 19.091], [1.302, 2.023, 21.256], [1.368, 2.472, 18.944], [1.302, 8.714, 22.777], [8.301, 0.656, 22.731], [4.81, 6.761, 17.49], [1.012, 6.624, 17.524], [10.051, 9.86, 22.355], [3.054, 3.135, 20.97], [10.053, 3.136, 20.968], [8.3, 8.715, 22.774], [4.806, 3.466, 22.781], [9.647, 4.319, 14.757], [3.885, 4.924, 16.848], [7.963, 7.43, 19.144], [4.726, 5.365, 19.032], [4.799, 0.656, 22.726], [10.053, 8.385, 20.964], [3.053, 8.387, 20.964], [1.411, 0.693, 15.006], [8.302, 7.274, 21.249], [3.243, 3.91, 18.558], [9.814, 2.566, 17.15], [4.802, 7.274, 21.25], [3.054, 4.609, 22.357], [1.362, 7.787, 19.195], [1.304, 5.905, 22.725], [4.874, 2.757, 19.203], [6.384, 4.067, 18.916], [5.774, 0.223, 18.099], [1.254, 6.085, 15.633], [2.822, 9.064, 18.726], [2.948, 7.615, 17.298], [8.304, 3.466, 22.781], [1.478, 4.984, 18.571], [10.05, 5.857, 20.769], [0.753, 10.285, 18.023], [8.303, 2.023, 21.256], [6.509, 8.153, 17.129], [1.302, 3.463, 22.784], [3.045, 0.608, 20.77], [7.843, 9.611, 14.119], [3.053, 5.858, 20.77], [10.048, 0.607, 20.771], [1.534, 1.502, 16.974], [4.802, 8.714, 22.778], [6.55, 0.608, 20.77], [8.549, 5.609, 13.462], [5.145, 9.801, 15.281], [1.3, 0.655, 22.729], [6.554, 5.858, 20.767], [6.556, 3.136, 20.967], [3.051, 9.861, 22.355], [3.106, 10.489, 17.313], [9.293, 1.514, 14.397], [9.446, 10.174, 16.137], [8.548, 9.98, 18.554], [2.875, 4.67, 13.647], [7.285, 1.217, 15.674], [1.417, 3.278, 15.811], [4.952, 0.975, 16.444], [6.316, 8.143, 14.338], [8.639, 4.58, 11.797], [7.217, 4.306, 14.647], [0.523, 1.163, 13.45], [1.139, 4.584, 14.533], [0.79, 2.889, 13.154]]}, "structure_after_r2SCAN": {"cell_angstrom": [10.5, 10.5, 28.0], "elements": "O O O O O O O O O O Si O O Si O Si O Si Si Si O O Si O Si Si O O O O O O O O O Si Si Si Si O O O O Si Si Si Si O O O O O O Si O Si Si Si O Si Si O O O Si O O O O O O O Hf O O Hf O O O Hf Hf O Hf O Hf Hf Hf Hf O Hf O O Hf O O O Hf Hf Hf O O O O O O O O O O O O Hf Hf O Hf Hf O O O Hf O O Hf O O O O O Hf O O O O O O Hf O O Hf O O O O Hf O O O O O O O Pa Pa O O Ta Ta O", "tags": "00000010100110011001011100111000000101111111001101010010101110101011111111121122221111221121212211222221111222121122121111112121212212212211222211111111111111", "positions_angstrom": [[5.554, 1.892, 6.192], [6.562, 4.452, 5.684], [10.26, 9.547, 7.63], [0.335, 1.472, 8.748], [4.855, 10.169, 7.557], [3.696, 0.195, 5.216], [0.198, 4.386, 10.045], [0.95, 10.071, 5.303], [1.15, 8.372, 12.212], [6.982, 8.707, 7.658], [5.445, 3.518, 6.486], [3.272, 2.663, 16.936], [4.766, 0.853, 11.188], [2.313, 3.588, 6.12], [0.058, 5.784, 7.895], [3.57, 7.242, 9.702], [0.244, 5.955, 12.884], [0.138, 5.9, 6.281], [1.889, 1.726, 8.352], [8.388, 0.497, 14.915], [4.656, 7.613, 8.462], [2.324, 6.243, 9.27], [9.765, 9.919, 17.445], [8.121, 3.748, 9.366], [2.177, 0.62, 5.676], [10.296, 10.442, 8.958], [5.064, 4.382, 12.138], [2.195, 0.275, 11.85], [9.364, 2.28, 11.085], [8.821, 9.131, 5.599], [3.919, 3.954, 6.029], [5.776, 3.847, 8.076], [0.394, 7.495, 5.931], [2.238, 0.575, 7.285], [6.264, 9.827, 5.416], [5.926, 10.242, 11.285], [7.304, 8.705, 6.044], [3.272, 1.354, 11.166], [0.708, 5.809, 9.381], [8.975, 7.589, 12.39], [8.876, 0.056, 9.698], [6.379, 5.542, 10.132], [3.056, 8.68, 10.31], [3.898, 3.713, 13.031], [7.601, 5.665, 6.126], [6.919, 4.729, 8.88], [8.801, 0.759, 11.158], [5.569, 9.189, 12.437], [7.612, 5.646, 7.749], [4.288, 6.607, 11.003], [9.173, 5.46, 5.68], [9.888, 0.163, 12.224], [2.057, 3.175, 7.668], [10.387, 9.056, 6.087], [0.808, 9.701, 9.929], [5.102, 0.3, 6.072], [5.588, 5.794, 11.514], [5.566, 8.991, 8.422], [3.148, 2.598, 12.153], [1.8, 9.322, 11.098], [9.228, 3.816, 10.557], [7.103, 7.134, 5.589], [6.471, 6.509, 12.673], [1.957, 2.213, 5.254], [-0.027, 7.26, 11.946], [1.336, 4.87, 5.77], [5.975, 9.461, 9.889], [7.938, 7.144, 14.984], [4.607, 3.103, 14.389], [0.069, 6.941, 10.345], [2.818, 1.656, 9.663], [7.268, 0.594, 11.606], [5.379, 4.75, 15.409], [9.87, 8.308, 17.086], [8.164, 3.667, 18.982], [1.2, 7.682, 21.027], [9.551, 5.699, 17.406], [6.254, 3.386, 16.733], [8.199, 6.316, 22.503], [9.95, 5.017, 22.132], [4.702, 2.433, 21.03], [4.702, 6.313, 22.499], [10.094, 4.054, 18.506], [5.052, 6.807, 15.19], [8.304, 3.253, 15.596], [8.122, 7.092, 17.033], [6.448, 10.266, 22.129], [6.452, 5.02, 22.13], [6.552, 5.768, 17.153], [6.666, 9.485, 18.67], [6.448, 8.793, 20.737], [4.656, 8.49, 18.874], [1.199, 2.431, 21.032], [1.29, 2.773, 18.744], [1.198, 9.122, 22.552], [8.197, 1.064, 22.507], [4.698, 7.018, 17.312], [0.928, 6.906, 17.327], [9.947, 10.267, 22.13], [2.95, 3.542, 20.746], [9.95, 3.543, 20.744], [8.196, 9.122, 22.549], [4.703, 3.873, 22.557], [9.584, 4.561, 14.664], [3.802, 5.169, 16.654], [7.855, 7.755, 18.916], [4.626, 5.617, 18.836], [4.696, 1.064, 22.502], [9.95, 8.793, 20.74], [2.949, 8.794, 20.74], [1.342, 0.992, 14.82], [8.199, 7.681, 21.025], [3.134, 4.166, 18.345], [9.743, 2.796, 16.981], [4.698, 7.681, 21.026], [2.951, 5.017, 22.132], [1.261, 8.101, 18.967], [1.2, 6.312, 22.5], [4.773, 3.02, 18.977], [6.275, 4.324, 18.683], [5.668, 0.503, 17.869], [1.208, 6.352, 15.448], [2.723, 9.366, 18.487], [2.854, 7.892, 17.094], [8.2, 3.874, 22.557], [1.385, 5.274, 18.368], [9.947, 6.264, 20.545], [0.702, 10.523, 17.879], [8.2, 2.43, 21.032], [6.414, 8.42, 16.874], [1.199, 3.871, 22.56], [2.942, 1.015, 20.546], [7.803, 9.801, 14.079], [2.95, 6.266, 20.546], [9.945, 1.015, 20.547], [1.437, 1.762, 16.814], [4.699, 9.121, 22.553], [6.447, 1.015, 20.546], [8.49, 5.815, 13.34], [5.07, 10.101, 15.077], [1.196, 1.062, 22.504], [6.451, 6.265, 20.542], [6.452, 3.544, 20.743], [2.948, 10.268, 22.13], [3.028, 10.767, 17.068], [9.203, 1.781, 14.196], [9.499, 10.53, 15.961], [8.457, 10.269, 18.307], [2.868, 4.825, 13.562], [7.237, 1.439, 15.548], [1.336, 3.556, 15.719], [4.868, 1.29, 16.216], [6.233, 8.387, 14.27], [8.593, 4.656, 11.76], [7.143, 4.51, 14.482], [0.454, 1.427, 13.283], [1.077, 4.818, 14.398], [0.734, 3.168, 13.031]]}, "run_times": ["melt and quench of 2 cells with the learned potential PET-MAD, 64 runs (158 atoms): 1,996 to 6,061 s each on 4 vCPUs (AMD EPYC, Intel Xeon).", "r²SCAN relaxation, 128 runs (158 atoms): 222 to 3,724 s each on 16 vCPUs (AMD EPYC, Intel Xeon).", "HSE06 single point, 4 runs (158 atoms): 370 to 707 s each on 16 vCPUs (AMD EPYC, Intel Xeon)."]}